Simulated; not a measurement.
{"formula": "AgGa5Te8", "space_group": "P-42m", "property": "effective masses", "method": {"name": "r²SCAN+rVV10 without spin–orbit coupling or phonons, as the bare bands' conductivity masses, averaged over each edge's carriers at 300 K", "program": "The DFT code and BoltzTraP2 26.3.1", "known_error": "In our tests against HSE06 with spin–orbit coupling, r²SCAN's mean masses were 8% off for the electrons of 12 semiconductors and 13% off for the holes of nine, which were mostly too light."}, "notes": ["A carrier's mass is the harmonic mean over directions.", "The distance to the next band is the least at one k-point, among the states within 0.1 eV of the edge.", "Spin–orbit coupling on its heavy atoms can change the masses markedly.", "Spin–orbit coupling splits a degenerate valence top, and can make the holes' density-of-states mass lighter.", "Coordinates of k are in the reciprocal axes of the conventional cell.", "The remaining notes are on the crystal's structure and ground state.", "r²SCAN+rVV10 puts Cu's and Ag's filled d levels too high, so such a compound's gap is typically 0.6 to 1.1 eV too narrow, and can close.", "With spin–orbit coupling a gap in r²SCAN+rVV10 is usually too narrow, so it needn't be nearer the real one than the gap without."], "caution": "Some of these results are doubtful; see the notes after them.", "structure": {"cell": {"a": 5.921, "c": 12.251}, "sites": [["Ag", "1a", 0, 0, 0], ["Ga", "1b", 0.5, 0.5, 0.5], ["Ga", "4m", 0, 0.5, 0.2512], ["Te", "4n", 0.2301, 0.2301, 0.3877], ["Te", "4n", 0.2716, 0.2716, 0.8742]], "relaxed_in": "r²SCAN+rVV10", "starting_structure": "a calculated one, made by putting other elements into a structure from the Materials Project or the Crystallography Open Database and relaxing it with the learned potential PET-OMat"}, "values": {"electron_mass_mₑ": 0.25, "electron_masses_by_direction_mₑ": {"in the ab plane": 0.23, "along c": 0.28}, "electron_density_of_states_mass_mₑ": 0.34, "effective_density_of_conduction_states_at_300_K_per_cm3": 5.1e+18, "conduction_bottom_at": "Γ", "distance_to_the_next_conduction_band_eV": 0.0, "hole_mass_mₑ": 0.75, "hole_masses_by_direction_mₑ": {"in the ab plane": 0.52, "along c": 5.1}, "hole_density_of_states_mass_mₑ": 3.0, "effective_density_of_valence_states_at_300_K_per_cm3": 1.3e+20, "valence_top_at": "A", "distance_to_the_next_valence_band_eV": 0.0}, "ground_state": {"method": "r²SCAN+rVV10", "program": "dft", "energy_above_hull_meV_per_atom": 6, "magnetic_order": "none"}, "notes_on_the_results": {"notes": ["Two bands meet at the valence top, to within 5 meV.", "HSE06 puts the conduction bottom at M, so the electrons' masses may differ from these.", "With spin–orbit coupling the conduction bottom is at a point near k = (0.5, 0.48, 0), so the electrons' masses may differ from these.", "With spin–orbit coupling the valence top is at Γ, so the holes' masses may differ from these.", "The remaining notes are on the crystal's structure and ground state.", "Another structure of this formula, one built by analogy with a form of AgIn₅Te₈, in space group C2, lies 6 meV per atom below the crystal."]}, "run_times": {"this_property": ["r²SCAN+rVV10 single point with band energies, 6 runs (14 atoms, 64 k-points): from 12 s (bands at 24 k-points) to 71 s (bands at 244 k-points) on 16 vCPUs (AMD EPYC), summing to 4.5 min.", "r²SCAN+rVV10 single point with band energies (14 atoms, 64 k-points, bands at 1 k-point): 15 s on 4 vCPUs (AMD EPYC).", "BoltzTraP2, band interpolation and Boltzmann transport (14 atoms, 5 bands, 596 irreducible k-points): 9 s on 4 vCPUs (AMD EPYC).", "Together these used 73 vCPU-minutes."]}}